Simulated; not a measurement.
{"formula": "Ba2InSbS5", "space_group": "Cmc2_1", "property": "dielectric response", "method": {"name": "r²SCAN perturbation theory for the field, and r²SCAN+rVV10 finite displacements for the vibrations, at 0 K", "program": "dft", "known_error": "In our tests against measurements, in r²SCAN, electronic permittivities of main-group and closed-shell compounds were typically 4% too high (65 crystals)."}, "notes": ["In our tests on crystals that have gaps under 1.5 eV and no Pb or Bi, the electronic permittivity was up to 40% off.", "The indices and the reflectance, at normal incidence, hold well below the gap and above the vibrations, and the polarisability is by Clausius and Mossotti's relation. A single permittivity is a mean over directions, and the single index and the reflectance follow from the mean electronic permittivity. The principal indices are listed lowest first, and the birefringence is their spread.", "Tensors have x along a and y in the plane of a and b, and a Born tensor is that of the atom at its site's listed position, with a row for each direction of the field. An element's sites are numbered in the structure's order.", "The listed frequencies are harmonic, at Γ and transverse, with each degenerate set given once, and a negative one is imaginary. Stability away from Γ wasn't calculated.", "The values leave out spin–orbit coupling.", "The remaining notes are on the crystal's structure and ground state.", "The gap in r²SCAN+rVV10 is typically 20 to 30% too narrow, by our tests."], "values": {"static_permittivity": null, "electronic_permittivity": 6.46, "ionic_permittivity": null, "refractive_index": 2.54, "principal_refractive_indices": [2.437, 2.439, 2.735], "birefringence": 0.297, "reflectance_below_the_gap": 0.189, "electronic_polarisability_Å3_per_formula_unit": 37.1, "static_permittivity_tensor": null, "electronic_permittivity_tensor": [[7.48, 0, 0], [0, 5.95, 0], [0, 0, 5.94]], "born_charges_e": [{"site": "Ba1", "mean": 2.78, "tensor": [[2.4, 0, 0], [0, 2.96, 0.39], [0, 0.28, 2.98]]}, {"site": "Ba2", "mean": 2.84, "tensor": [[2.66, 0, 0], [0, 2.89, -0.41], [0, 0.13, 2.96]]}, {"site": "In", "mean": 2.77, "tensor": [[3.08, 0, 0], [0, 2.96, 0.24], [0, 0.53, 2.29]]}, {"site": "Sb", "mean": 4.31, "tensor": [[6.94, 0, 0], [0, 3.36, -0.27], [0, -0.12, 2.63]]}, {"site": "S1", "mean": -2.26, "tensor": [[-2.68, 0, 0], [0, -2.45, -0.17], [0, -0.18, -1.64]]}, {"site": "S2", "mean": -2.96, "tensor": [[-4.87, 0, 0], [0, -1.49, 0.07], [0, 0.12, -2.52]]}, {"site": "S3", "mean": -2.93, "tensor": [[-3.76, 0, 0], [0, -2.38, -0.23], [0, -0.41, -2.63]]}, {"site": "S4", "mean": -2.23, "tensor": [[-1.7, 0, 0], [0, -3.06, -0.09], [0, -0.12, -1.94]]}, {"site": "S5", "mean": -2.33, "tensor": [[-2.07, 0, 0], [0, -2.8, 0.1], [0, 0.34, -2.12]]}], "infrared_active_frequencies_cm-1": [-72, 42, 51, 57, 67, 68, 69, 75, 80, 86, 89, 89, 91, 92, 97, 110, 113, 123, 143, 144, 167, 170, 171, 179, 179, 187, 204, 209, 211, 228, 233, 240, 253, 267, 270, 270, 278, 290, 308, 310, 325, 342], "permittivity_that_each_adds": null, "other_optical_frequencies_cm-1": [-60, 60, 62, 73, 102, 171, 179, 207, 291], "highest_polar_longitudinal_frequency_cm-1": 344}, "structure": {"cell": {"a": 4.148, "b": 18.252, "c": 12.728}, "sites": [["Ba", "4a", 0, 0.1127, 0], ["Ba", "4a", 0, 0.131, 0.3808], ["In", "4a", 0, 0.4413, 0.2404], ["Sb", "4a", 0, 0.2189, 0.6664], ["S", "4a", 0, 0.0419, 0.6339], ["S", "4a", 0, 0.2833, 0.0289], ["S", "4a", 0, 0.3131, 0.3197], ["S", "4a", 0, 0.3528, 0.6877], ["S", "4a", 0, 0.4959, 0.909]], "relaxed_in": "r²SCAN+rVV10", "starting_structure": "a calculated one from the Alexandria database"}, "ground_state": {"method": "r²SCAN+rVV10", "program": "dft", "energy_above_hull_meV_per_atom": 10, "magnetic_order": "none"}, "notes_on_the_results": {"notes": ["The static permittivity is too unsure to count as a result. A vibration at Γ is imaginary, at 72i cm⁻¹, so in r²SCAN+rVV10 the crystal would distort, unless zero-point motion or heat holds it. The ions' response holds only at a minimum. Moving the atoms along the vibration at 72i cm⁻¹ would lower the space group to Cc. From the electrons and the real vibrations alone, the static permittivity would be 18.4 along a, 14.6 along b and 15.0 along c, with a mean of 16.0. That leaves out a polar vibration that came out imaginary or at zero, so a real crystal's value may be far higher for a field along that vibration's dipole.", "The lowest optical vibration's kinetic energy is 58% Sb and 39% S, and the highest one's 80% S and 19% In.", "By site, the lowest vibration's kinetic energy is 58% Sb, 24% S3 and 14% S2."]}, "run_times": {"this_property": ["r²SCAN+rVV10 finite-difference Γ-point phonons with their ground state (18 atoms, 40 k-points): 2.3 min on 16 vCPUs (AMD EPYC).", "r²SCAN DFPT permittivity and Born charges with their ground state (18 atoms, 40 k-points, further k-points of its own for the field's response): 44 s on 16 vCPUs (AMD EPYC).", "Together these used 48 vCPU-minutes."]}}